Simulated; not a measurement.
{"formula": "Ag2ZrSe3", "space_group": "P1", "property": "orbital make-up of the electronic states", "method": {"name": "r²SCAN, with Löwdin's projections of the states", "program": "our DFT code", "known_error": "In our tests on 61 crystals, our DFT code and VASP agreed within 0.05 eV on a centre and 1 point on a share nine times in ten, but another choice of orbitals often changes a share by 10 to 60% of itself, and typically moves a centre by 0.1 eV, or by 0.3 for an early metal's d and 0.7 for a metal's p."}, "notes": ["Our DFT code projects the states on free atoms' orbitals, made orthogonal by Löwdin's method, and our own script averages over energy, so counts and shares are approximate.", "A shell's centre is the mean energy of the middle 80% of its filled states, over all its element's atoms, and its marks are the means around their 10% and 90% points. Its count includes its share of the bonds, so a formally empty shell has one too.", "Energies are from the valence-band top, and states are counted down to −12 eV, or −17 for Zr 4d and Se 4p. A shell may have gaps between its marks, so its centre is a mean and needn't be a level. Weight in a distant band can pull a mark far out, and the centre too.", "The shares of the highest filled and the lowest empty state are means over any states that are degenerate with them. Those within 0.3 eV can differ, since a flatter band nearby can outweigh that state.", "The rest of the states lies in shells that aren't named, such as most elements' outer s, or in no orbital, as between the atoms. Most metals' empty p shells aren't projected on, so their neighbours' counts and shares take in part of that weight.", "These states are calculated without spin–orbit coupling, which would split Se 4p.", "The remaining notes are on the crystal's structure and ground state.", "r²SCAN puts Cu's and Ag's filled d levels too high, so such a compound's gap is typically 0.6 to 1.1 eV too narrow, and can close."], "values": {"filled_shells": {"Ag 4d": {"electrons_per_atom": 9.8, "centre_eV": -3.66, "lower_mark_eV": -4.7, "upper_mark_eV": -2.0}, "Zr 4d": {"electrons_per_atom": 2.6, "centre_eV": null, "lower_mark_eV": null, "upper_mark_eV": -1.0}, "Se 4p": {"electrons_per_atom": 4.7, "centre_eV": -2.71, "lower_mark_eV": -4.8, "upper_mark_eV": -0.6}}, "shares_within_0.3_eV_of_the_valence_band_top_percent": {"Se 4p": 71, "Ag 4d": 17, "Zr 4d": 7, "the rest": 5}, "shares_within_0.3_eV_of_the_conduction_band_bottom_percent": {"Zr 4d": 67, "Se 4p": 11, "Ag 4d": 2, "the rest": 19}, "shares_of_the_highest_filled_state_percent": {"Se 4p": 72, "Ag 4d": 18, "Zr 4d": 5, "the rest": 6}, "shares_of_the_lowest_empty_state_percent": {"Zr 4d": 64, "Se 4p": 8, "Ag 4d": 2, "the rest": 26}}, "structure": {"cell": {"a": 6.823, "b": 6.892, "c": 6.92, "alpha": 60.69, "beta": 84.56, "gamma": 77.13}, "sites": [["Ag", "1a", 0, 0, 0], ["Ag", "1a", 0.0149, 0.2776, 0.4744], ["Ag", "1a", 0.0647, 0.67, 0.5251], ["Ag", "1a", 0.1977, 0.5404, 0.9942], ["Zr", "1a", 0.5509, 0.7915, 0.3561], ["Zr", "1a", 0.5899, 0.1037, 0.7029], ["Se", "1a", 0.3153, 0.8906, 0.6396], ["Se", "1a", 0.3217, 0.137, 0.0111], ["Se", "1a", 0.3599, 0.4833, 0.3625], ["Se", "1a", 0.7516, 0.4156, 0.7131], ["Se", "1a", 0.7848, 0.0509, 0.3704], ["Se", "1a", 0.7858, 0.7203, 0.0311]], "relaxed_in": "r²SCAN", "starting_structure": "a calculated one from the Alexandria database"}, "ground_state": {"method": "r²SCAN", "program": "our DFT code", "energy_above_hull_meV_per_atom": 48, "magnetic_order": "none"}, "notes_on_the_results": {"notes": ["Part of Zr 4d lies far down, among the s bands, which pull its lower mark down to −8.9 eV, and can pull its centre too, which comes out at −3.03 eV, so neither is given as a value."]}, "run_times": {"this_property": ["Our DFT code, r²SCAN single point with density of states (12 atoms, 80 k-points, 810-point k-mesh for the density of states): 2.2 min on 16 vCPUs (AMD EPYC)."]}}